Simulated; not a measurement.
{"formula": "Cu2CoF6", "space_group": "C2/m", "property": "dielectric response", "method": {"name": "r²SCAN+U (U = 2.3 eV on Co) finite displacements for the vibrations and the Born charges, by forces and Berry phases, and HSE06 perturbation theory for the electronic permittivity, at 0 K, in its magnetic order and averaged over that order's domains", "program": "dft", "known_error": "In our tests of this method on magnetic insulators in which HSE06 gave a value, most of them with a U, the electronic permittivity was typically 5% from the measured one (12 crystals, whose mean errors reached 10%), and the static one typically 7% (15, many measured at room temperature, whose mean errors reached 21%)."}, "notes": ["Perturbation theory here doesn't take r²SCAN with spin, so the electronic permittivity is HSE06's, on the same structure.", "The indices and the reflectance, at normal incidence, hold well below the gap and above the vibrations, and the polarisability is by Clausius and Mossotti's relation. A single permittivity is a mean over directions, and the single index and the reflectance follow from the mean electronic permittivity. The principal indices are listed lowest first, and the birefringence is their spread.", "Tensors have x along a and y in the plane of a and b, and a Born tensor is that of the atom at its site's listed position, with a row for each direction of the field. An element's sites are numbered in the structure's order.", "The listed frequencies are harmonic, at Γ and transverse, with each degenerate set given once. Stability away from Γ wasn't calculated.", "The remaining notes are on the crystal's structure and ground state.", "r²SCAN+U can choose the wrong magnetic order, or give one to a crystal that really has none."], "caution": "The crystal's structure or ground state is in some doubt; see the notes after the results.", "structure": {"cell": {"a": 10.532, "b": 3.695, "c": 6.597, "beta": 122.16}, "sites": [["Cu", "4i", 0.1801, 0, 0.6263], ["Co", "2a", 0, 0, 0], ["F", "4i", -0.0068, 0, 0.6953], ["F", "4i", 0.2982, 0, 0.3808], ["F", "4i", 0.3655, 0, 0.9228]], "relaxed_in": "r²SCAN+U (U = 2.3 eV on Co)", "starting_structure": "a calculated one from the Alexandria database"}, "values": {"static_permittivity": 7.94, "electronic_permittivity": 2.43, "ionic_permittivity": 5.51, "refractive_index": 1.56, "principal_refractive_indices": [1.492, 1.58, 1.603], "birefringence": 0.111, "reflectance_below_the_gap": 0.048, "electronic_polarisability_Å3_per_formula_unit": 8.38, "static_permittivity_tensor": [[8.92, 0, 1.94], [0, 7.67, 0], [1.94, 0, 7.22]], "electronic_permittivity_tensor": [[2.28, 0, 0.11], [0, 2.57, 0], [0.11, 0, 2.44]], "born_charges_e": [{"site": "Cu", "mean": 2.1, "tensor": [[1.87, 0, 0.31], [0, 2.37, 0], [0.29, 0, 2.05]]}, {"site": "Co", "mean": 2.35, "tensor": [[1.99, 0, -0.07], [0, 2.46, 0], [0.02, 0, 2.58]]}, {"site": "F1", "mean": -1.11, "tensor": [[-1.18, 0, 0.06], [0, -0.56, 0], [0.13, 0, -1.58]]}, {"site": "F2", "mean": -1.08, "tensor": [[-0.76, 0, 0.03], [0, -1.88, 0], [0.02, 0, -0.6]]}, {"site": "F3", "mean": -1.08, "tensor": [[-0.92, 0, -0.37], [0, -1.17, 0], [-0.45, 0, -1.16]]}], "infrared_active_frequencies_cm-1": [89, 112, 138, 160, 211, 223, 258, 267, 365, 438, 454, 613], "permittivity_that_each_adds": [1.36, 0.84, 0.51, 1.15, 0.22, 0.1, 0.44, 0.02, 0.15, 0.1, 0.42, 0.2], "other_optical_frequencies_cm-1": [62, 86, 145, 174, 184, 211, 234, 260, 326, 472, 509, 620], "highest_polar_longitudinal_frequency_cm-1": 691}, "ground_state": {"method": "r²SCAN+U", "program": "dft", "energy_above_hull_meV_per_atom": 69, "magnetic_order": "antiferromagnetic"}, "notes_on_the_results": {"notes": ["Of the 5.51 that the ions add to the mean permittivity, 1.36 comes from the vibration at 89 cm⁻¹ (kinetic energy 60% F and 37% Co), 1.15 from that at 160 cm⁻¹ (48% Cu, 40% F and 12% Co) and 0.84 from that at 112 cm⁻¹ (77% Co and 18% Cu). The polar vibrations' mean frequency, weighted by what each adds and taken over inverse squares, is 130 cm⁻¹.", "The lowest optical vibration's kinetic energy is 55% Cu and 45% F, and the highest one's 81% F and 19% Cu.", "The structure's symmetry forbids piezoelectricity.", "For comparison, the crystal was relaxed again and calculated wholly in PBEsol, with a U of 3.32 eV on Co and 7 eV on Cu. Its volume there is 0.2% smaller. Its gap on the k-mesh is then 2.43 eV. That gives a mean electronic permittivity of 2.81 and a static one of 10.6, with the lowest vibration at 66 cm⁻¹. That relaxation, and any run in PBEsol with phonons or Berry phases, count in this record's times, but not in its values.", "The remaining notes are on the crystal's structure and ground state.", "In its magnetic order, a distortion shifts atoms by up to 0.02 Å, which is averaged out in the structure that is given.", "The crystal has moments on Cu, which has no U, and in our tests on such compounds the gap in r²SCAN+U was typically a third of HSE06's."]}, "run_times": {"this_property": ["r²SCAN+U finite-difference Γ-point phonons with their ground state (18 atoms, 80 k-points, spin-polarised): 19 min on 16 vCPUs (Intel Xeon).", "r²SCAN+U single point with Berry-phase polarisation, 28 runs (18 atoms, 120 k-points, spin-polarised): 22 s to 1.7 min each on 16 vCPUs, summing to 28 min.", "HSE06 single point (18 atoms, 24 k-points, spin-polarised): 7.0 min on 16 vCPUs (Intel Xeon).", "HSE06 DFPT permittivity and Born charges with their ground state (18 atoms, 24 k-points, further k-points of its own for the field's response, spin-polarised): 3.8 min on 32 vCPUs (Intel Xeon).", "PBEsol+U single point, 4 runs (18 atoms, spin-polarised): from 13 s (36 k-points, light settings) to 22 s (48 k-points) on 4 vCPUs (AMD EPYC), summing to 69 s.", "PBEsol+U single point (18 atoms, 210 k-points, spin-polarised): 23 s on 16 vCPUs (AMD EPYC).", "PBEsol+U search for the lowest filling of the orbitals, 2 runs (18 atoms, 12 k-points, spin-polarised, light settings): 8 to 91 s each on 4 vCPUs (AMD EPYC).", "PBEsol+U relaxation (18 atoms, 48 k-points, spin-polarised, 6 steps): 15 s on 16 vCPUs (AMD EPYC).", "PBEsol+U single point with band energies, 3 runs (18 atoms, 210 k-points, spin-polarised): from 26 s (bands at 15 k-points) to 33 s (bands at 191 k-points) on 16 vCPUs (AMD EPYC), summing to 90 s.", "PBEsol+U DFPT Γ-point phonons, permittivity and Born charges with their ground state (18 atoms, 80 k-points, 96-point k-mesh for the field's response in a reduced basis, spin-polarised): 88 min on 16 vCPUs (Intel Xeon).", "Together these used 41 vCPU-hours."]}}